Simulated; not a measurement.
{"formula": "ZrSnS3", "space_group": "Pnma", "property": "point defect", "of": {"defect": "Tm on Sn's site"}, "method": {"name": "r²SCAN+rVV10 supercell at one k-point, searched from several starting structures in PBEsol, corrected for its size, and set against HSE06's band edges, with the 4f electrons of Tm held in the core, as many as Tm³⁺ has", "program": "VASP 6.6.1, with our DFT code for the band edges and the permittivity, and pydefect 0.10.1 for the correction", "known_error": "This sort of defect wasn't checked systematically, but donors' levels deeper than 0.1 eV were 0.4 eV from measured ones on average, and anion vacancies' 0.6 eV; any level at which the 4f shell of Tm gains or loses an electron is missing, and so is any charge that needs one; formation energies were 0.5 eV off for Schottky and Frenkel pairs, nearly all in halides, and a like calculation of neutral oxygen vacancies was 0.8 eV off."}, "notes": ["Charges from +1 to −1 were calculated, in a supercell of 60 atoms whose images lie 10.0 Å apart. There, at one mean-value k-point, away from Γ, VASP relaxed ten defect structures with PBEsol, and then, with r²SCAN+rVV10, the best at each charge that the defect held. A relaxation stops, often at its first step in the second functional, once it is predicted to gain under 4 meV more in the first or 8 meV in the second, and that gain is counted. One that runs out of steps may have up to 50 meV left. The size correction (after Kumagai and Oba) uses a static permittivity of 16 to 31 by axis.", "Only the nearest neighbours are listed, so longer bonds may be left out.", "The remaining notes are on the crystal's structure and ground state.", "The gap in r²SCAN+rVV10 is typically 20 to 30% too narrow, by our tests."], "caution": "Some of these results are doubtful; see the notes after them.", "values": {"host_band_gap_eV": 1.52, "stable_charges": [1, 0], "further_charges_may_be_stable": true, "transition_levels": [{"charges": "+1/0", "above_valence_band_eV": null, "below_conduction_band_eV": null}], "formation_energy_with_fermi_level_at_valence_band_top_eV": {"+1": 0.01, "0": null}, "formation_energy_with_fermi_level_in_mid_gap_eV": 0.77, "growth_for_these_energies": {"favours_the_defect": "most", "chemical_potentials_from_elements_at_0_K_eV": {"Tm": -4.41, "Sn": 0.0}, "in_equilibrium_with": ["elemental Sn", "solid ZrS₂ from the Materials Project", "solid Tm₂ZrS₅ (structure by analogy)"]}, "unpaired_electrons_outside_4f_shells": {"+1": 0, "0": 1}}, "structure": {"cell": {"a": 9.303, "b": 3.728, "c": 13.83}, "sites": [["Zr", "4c", 0.1622, 0.25, 0.0484], ["Sn", "4c", 0.0445, 0.25, 0.6715], ["S", "4c", 0.0113, 0.25, 0.8921], ["S", "4c", 0.1702, 0.25, 0.4928], ["S", "4c", 0.2719, 0.25, 0.2167]], "relaxed_in": "r²SCAN+rVV10", "starting_structure": "a measured one from the Crystallography Open Database"}, "ground_state": {"method": "r²SCAN+rVV10", "program": "our DFT code", "energy_above_hull_meV_per_atom": 0, "magnetic_order": "none"}, "notes_on_the_results": {"notes": ["Aligned by the mean electrostatic potential, HSE06's valence-band top lies 0.20 eV below r²SCAN+rVV10's, and its conduction-band bottom 0.20 eV above r²SCAN+rVV10's, whose gap is 1.13 eV with the supercell's settings. These values leave out spin–orbit coupling, which hardly changes the ground state's gap. Unless it is said below, a deep level stays put while those edges move, so its depth changes by that edge's shift.", "It isn't known whether the defect can turn negative.", "At a charge of +1, it has 7 S at 2.65 to 3.22 Å, where Sn had 4 S at 2.60 to 3.07 Å, and lies 0.6 Å off the site. At a charge of 0 the defect has the localised electron. It is shared by two Zr, which close from 3.75 to 3.61 Å and hold 34% and 18% of its orbital. Farther out, one Tm at 4.20 Å moves most, by 0.37 Å.", "The 4f electrons of Tm are held in the core, so any band edge, level or trapping that they would bring is left out. At a charge of −1 the extra electrons spread widely from each of the search's usual starting structures that settled in PBEsol, whose conduction band lies too low. So four distorted starting structures were relaxed again at a k-point where that band lies 0.23 eV higher. None gave a settled structure with those electrons localised in the gap. A DX centre isn't ruled out.", "These further numbers aren't settled. The distortion that traps the electron costs 0.53 eV, so that its light would peak at 0.90 eV.", "At a charge of 0 the electron is loosely trapped. In our tests such ones came out up to 1.1 eV deeper than in HSE06, so that charge's energy and levels aren't settled.", "These numbers aren't settled, and are only for information. With the Fermi level at the valence-band top, the formation energy came out at 1.44 eV at a charge of 0. A localised carrier's energy is from an orbital of the distorted cell without it, and moves with its band edge from r²SCAN to HSE06. Counted from the valence-band top, the runs put the level (+1/0) at 1.43 eV."]}, "run_times": {"this_property": ["Our DFT code, r²SCAN single point, 2 runs (20 atoms): 8 s (20 k-points) and 48 s (84 k-points) on 4 vCPUs.", "Our DFT code, r²SCAN single point with band energies (20 atoms, 20 k-points, bands at 93 k-points): 15 s on 16 vCPUs (AMD EPYC).", "Our DFT code, r²SCAN single point with band energies (20 atoms, 20 k-points, bands at 14 k-points): 28 s on 4 vCPUs (Intel Xeon).", "Our DFT code, HSE06 single point with band energies (20 atoms, 32 k-points, bands at 3 k-points): 2.9 min on 32 vCPUs (AMD EPYC).", "Our DFT code, r²SCAN single point with band energies (20 atoms, 48 k-points, bands at 4 k-points): 16 s on 4 vCPUs (AMD EPYC).", "Our DFT code, r²SCAN DFPT Γ-point phonons, permittivity and Born charges with their ground state (20 atoms, 60 k-points, further k-points of its own for the field's response): 2.4 min on 16 vCPUs (AMD EPYC).", "pydefect, finite-size charge corrections, 13 runs: 2 to 3 s each on 4 vCPUs (AMD EPYC), summing to 32 s.", "Its runs, timed or not, include those on the perfect crystal, and any on an element, but not those behind its hull of competing phases."]}}